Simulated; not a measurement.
{"formula": "Ba2TmNbO6", "space_group": "Fm-3m", "property": "point defect", "of": {"defect": "Ti on Nb's site"}, "method": {"name": "HSE06 supercell at one k-point, with the atoms held where r²SCAN left them after a search in PBEsol, and corrected for its size", "program": "VASP 6.6.1, with our DFT code for the band gap and the permittivities, and pydefect 0.10.1 for the correction", "known_error": "Only two deep acceptors' levels were checked, which were 0.06 and 0.13 eV deeper than measured; it binds localised holes less deeply than our study in r²SCAN, by up to 2 eV in the widest gaps."}, "notes": ["Where Ti has a partly filled d or f shell, its levels are less sure, since its structures and spins come from semilocal functionals, and a hybrid too can misplace such a shell.", "This Ti has no valence electron left to give once the defect's charge is −1, so at +1 the further holes are on the host's atoms. Only the nearest neighbours are listed, so longer bonds may be left out.", "In such a compound of Nb, HSE06's gap may be too wide as well as too narrow, and the levels' depths err with it.", "The remaining notes are on the crystal's structure and ground state.", "Tm is calculated as trivalent, with its 4f electrons held in the core, so their moment and levels are left out. Its PAW file is pslibrary's, regenerated with an added f projector that was set by agreement with VASP.", "Tm's empty 4f level may really lie below the conduction band, and narrow the gap.", "The gap in r²SCAN is usually too narrow, unless a real 4f level lies inside it."], "caution": "Some of these results are doubtful; see the notes after them.", "structure": {"cell": {"a": 8.396}, "sites": [["Ba", "8c", 0.25, 0.25, 0.25], ["Tm", "4a", 0, 0, 0], ["Nb", "4b", 0.5, 0.5, 0.5], ["O", "24e", 0.2622, 0, 0]], "relaxed_in": "r²SCAN", "starting_structure": "a calculated one from the Materials Project"}, "values": {"host_band_gap_eV": 4.5, "stable_charges": [1, -1], "transition_levels": [{"charges": "+1/-1", "above_valence_band_eV": 0.94, "below_conduction_band_eV": 3.56}]}, "ground_state": {"method": "r²SCAN", "program": "our DFT code", "energy_above_hull_meV_per_atom": 0, "magnetic_order_without_4f_moments": "none"}, "notes_on_the_results": {"notes": ["Charges from +3 to −1 were calculated, in a supercell of 60 atoms whose images lie 10.3 Å apart. There, at one mean-value k-point, away from Γ, VASP relaxed 16 defect structures with PBEsol, and then, with r²SCAN, the best at each charge that the defect held. A relaxation stops, often at its first step in the second functional, once it is predicted to gain under 4 meV more in the first or 8 meV in the second, and that gain is counted. One that runs out of steps may have up to 50 meV left. The size correction (after Kumagai and Oba) uses a static permittivity of 45.", "VASP then ran HSE06 on five of the defect's structures and on the perfect cell, with the atoms held. Those are the states that were stable in r²SCAN or might become so, with any other spin that lay lowest in PBEsol but that neither of the two could hold, and the hybrid hasn't tested any other charge. The valence-band top is the perfect cell's highest level, moved by r²SCAN's step from its k-point to the true top, and the gap of 4.5 eV is HSE06's by our DFT code. The 4f electrons of Tm are held in the core, so any band edge, level or trapping that they would bring is left out.", "As the Fermi level rises through the gap, the defect's charge goes from +1 to −1. (+1/−1) lies 0.94 eV above the valence-band top and 3.56 eV below the conduction-band bottom. It takes more than one electron at once (negative U), and there the charge 0 lies 0.22 eV higher.", "Counting from the valence-band top, the study from r²SCAN's energies, in the same gap, has (+1/0) unsettled at 0.73 eV; (0/−1) at 0.93 eV. That study's energy at a charge of 0 isn't plain r²SCAN's, whose self-interaction tends to spread a carrier. The trapped hole's energy is taken from its orbital, as calculated in the same structure without that carrier.", "At a charge of −1, it has 6 O at 1.99 Å, where Nb had 6 O at 2.00 Å. At a charge of +1, it has 6 O at 1.85 to 2.10 Å, where Nb had 6 O at 2.00 Å, and 2 O atoms have moved 0.7 Å off their sites, and two O have formed a bond of 1.52 Å.", "At a charge of +2, HSE06 leaves a force of 0.9 eV/Å, net of any in the perfect cell, on an atom of a localised state that misses being stable by 0.05 eV, so that state might gain up to some tenths of an eV by relaxing. With self-interaction taken out, the study in r²SCAN traps a hole 0.93 eV from the valence-band top, at a charge of 0. Methods can differ by half an eV or more on such a carrier, even on one structure.", "Another form of this crystal is 1 meV per atom lower, so this one may be unstable to a distortion that this supercell can't hold."]}, "run_times": {"this_property": ["Our DFT code, r²SCAN single point (10 atoms, 4×4×4 k-mesh): 6 s on 4 vCPUs (AMD EPYC).", "Our DFT code, HSE06 single point (10 atoms, 4×4×4 k-mesh): 11 s on 16 vCPUs (AMD EPYC).", "Our DFT code, r²SCAN single point with band energies (10 atoms, 5×5×5 k-mesh, bands at 4 k-points): 5 s on 4 vCPUs (AMD EPYC).", "Our DFT code, r²SCAN DFPT Γ-point phonons, permittivity and Born charges with their ground state (10 atoms, 4×4×4 k-mesh, 4×4×4 k-mesh for the field's response in a reduced basis, 8×8×8 k-mesh for the sum of the electric susceptibility): 3.4 min on 4 vCPUs (AMD EPYC).", "pydefect, finite-size charge corrections, 25 runs: 2 to 3 s each on 4 vCPUs (AMD EPYC), summing to 62 s.", "Its runs, timed or not, include those on the perfect crystal, and the semilocal search for the defect's structures."]}}